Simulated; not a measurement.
{"material": "amorphous SiO₂/largely crystalline HfO₂ with an oxide layer of 75% Ca and 25% P", "family": "dipole layers between amorphous silica and largely crystalline hafnia", "design": {"dopant": "P", "codopant": "Ca", "share": 75}, "added_cations_1e14_per_cm2": {"Ca": 5.44, "P": 1.81}, "method": "Learned potentials made this structure. NEP89 quenched the two films, and PET-MAD relaxed them, and then, with every mass set to 25 u, melted the middle of the stack at 5000 K, held it at 3200 K for 4.5 ps, cooled it to 1400 K in 9 ps and then to 100 K, and relaxed it. r²SCAN at 500 eV (PAW, Γ point, dipole correction) then relaxed it for up to 12 steps, towards 0.12 eV/Å. Atoms tagged 0 stayed where the potentials put them, and those tagged 2 moved as one body. The undoped stacks' and crystalline oxides' values were calculated beforehand in the DFT code, with the same PAW files. A threshold shift is the vacuum step of a blank, which is the same stack with a layer of HfO₂, less this stack's. In trials with P alone, no chain of bonds joined the silica to the hafnia in 3 of 16 cells. The shift of such a cell is that of two separate faces with the oxide between them, and not of a bonded gate stack.", "check_against_measurements": "This method missed its check: for six elements, differences between mean shifts were 0.32 V off, where 0.25 was allowed and predicting no change gives 0.44. That supports a large change's direction, and not its size. The other quantities are unchecked. No measured shift was compared for Ca. No measured shift was compared for P.", "limits": "There is no silicon channel, gate metal or fixed charge, and the layer was put at the interface by hand. The potentials have no explicit long-range electrostatics. PET-MAD's energies favour large dipoles more than r²SCAN's do, so it probably exaggerates differences between layers. The slab's free faces can set its gap. The melt's height is fixed by an assumed volume for each oxide, which the added thickness mostly repeats.", "note": "This is one small glass. Its step scatters from glass to glass by 0.6 to 1.2 V, depending on the layer, so only the mean of many is a prediction. A state's shares are as the DFT code divides it among the atoms, and another division would give other shares.", "zero_of_the_shifts": "The blank only adds HfO₂ to HfO₂, which should shift nothing, yet its vacuum step lies 0.26 ± 0.05 V from that of the stack with no layer, for an unknown cause. So the zero of these shifts is unsure by about that much, and those from the blank were mostly more negative than the measured ones.", "threshold_shift_of_all_cells_V": {"mean": -0.69, "standard_error": 0.088, "cells": 128, "mean_from_the_stack_with_no_layer": -0.425}, "r2SCAN": {"vacuum_step_hafnia_less_silica_eV": -1.087, "slab_gap_eV": 4.135, "highest_filled_state_shares": {"O": 0.93, "Si": 0.05, "Hf": 0.0, "Ca": 0.02, "P": 0.0}, "lowest_empty_state_shares": {"O": 0.4, "Si": 0.0, "Hf": 0.6, "Ca": 0.0, "P": 0.0}, "threshold_shift_V": -0.754, "largest_force_left_eV_per_angstrom": 0.102, "dopants": {"Ca": {"effective_coordination_number": 4.46, "oxygen_bond_angstrom": 2.335, "share_of_its_oxygens_on_Si": 0.71, "share_of_its_oxygens_on_Hf": 0.19}, "P": {"effective_coordination_number": 3.87, "oxygen_bond_angstrom": 1.541, "share_of_its_oxygens_on_Si": 0.12, "share_of_its_oxygens_on_Hf": 0.5}}, "Si_O_Si_bridges": 42, "oxygens_on_one_Si": 12, "O_O_bonds": 0}, "structure_from_the_learned_potentials": {"cell_angstrom": [10.5, 10.5, 29.0], "elements": "O Si O Si O O Si Si O Si O Si O O O O Si O O O O Si Si O O O Si O O O O O Si O O O O Si O O O O Si O O Si Si Si O O O Si O O Si O O O O O O Si Si O O O O O Si Si Si Si O Hf O O Hf O O O Hf Hf O O O Hf O Hf O Hf O O Hf O O O O Hf O O O O O Hf Hf O O Hf Hf O O Hf Hf O Hf O O Hf O O O O O O O O Hf O Hf O Hf O O O O O O Hf O O O Hf Hf Hf O Ca O O P Ca O O O Ca O O O O Ca Ca O P Ca", "tags": "0011100001111100010101111001100101010111011010111111001101100000000000111122222221121211112122221211111121212222222221211112222111221212111121111111111111111111111", "positions_angstrom": [[10.264, 2.8, 5.335], [2.263, 7.018, 6.88], [4.592, 2.918, 15.932], [8.181, 1.741, 10.67], [3.13, 3.864, 12.572], [3.798, 2.827, 8.125], [10.419, 5.594, 7.375], [8.931, 3.667, 5.844], [3.517, 6.931, 5.877], [2.747, 6.513, 16.826], [5.084, 1.662, 9.933], [3.988, 2.798, 9.709], [7.494, 5.457, 12.287], [6.022, 9.936, 10.739], [2.628, 7.058, 8.46], [5.298, 7.05, 7.701], [6.586, 6.3, 8.293], [10.206, 0.118, 13.616], [7.691, 7.498, 8.358], [8.977, 6.571, 10.473], [1.378, 5.684, 6.697], [0.922, 0.174, 12.592], [7.109, 9.736, 11.966], [9.443, 2.532, 9.954], [0.61, 0.081, 10.972], [4.754, 1.205, 6.183], [3.985, 2.627, 6.52], [8.248, 0.419, 11.656], [2.729, 2.267, 10.594], [5.816, 10.239, 8.154], [1.142, 0.468, 5.966], [7.408, 8.105, 11.762], [9.658, 3.0, 8.405], [4.6, 5.949, 12.523], [2.437, 2.69, 5.972], [7.508, 1.159, 9.327], [10.167, 6.987, 8.152], [7.432, 6.583, 11.157], [4.364, 4.261, 10.294], [6.315, 10.009, 13.314], [7.506, 3.908, 5.058], [3.724, 8.254, 10.599], [6.065, 0.483, 9.518], [3.308, 9.922, 7.276], [1.472, 1.763, 12.791], [5.055, 7.336, 6.113], [0.47, 9.481, 9.813], [9.077, 7.578, 9.157], [6.478, 6.054, 9.921], [1.976, 9.541, 13.046], [9.393, 9.096, 9.572], [3.702, 5.093, 11.562], [1.452, 8.335, 6.372], [1.031, 9.946, 8.372], [2.563, 7.369, 10.063], [7.274, 2.894, 11.348], [5.306, 8.948, 5.89], [1.089, 8.063, 10.318], [2.382, 5.895, 10.902], [5.923, 6.235, 5.248], [10.247, 4.506, 8.558], [1.723, 9.815, 6.95], [6.281, 4.722, 5.819], [6.855, 5.044, 7.308], [4.933, 3.802, 5.891], [8.547, 2.899, 7.227], [9.44, 5.187, 6.154], [0.447, 2.175, 7.82], [0.943, 2.064, 6.251], [4.836, 10.209, 6.848], [7.608, 3.846, 12.655], [2.934, 2.265, 12.234], [0.647, 5.302, 20.227], [0.574, 9.461, 18.58], [0.609, 6.415, 23.879], [0.604, 8.857, 23.94], [9.358, 2.469, 23.518], [2.355, 6.464, 21.92], [4.104, 6.414, 23.877], [2.356, 1.217, 21.936], [2.355, 7.71, 23.509], [4.436, 3.692, 17.676], [9.926, 6.565, 14.799], [9.355, 9.189, 22.127], [2.969, 8.036, 17.354], [5.858, 2.469, 23.518], [4.121, 0.099, 20.278], [5.93, 1.457, 19.755], [9.339, 8.343, 18.443], [2.427, 6.549, 19.909], [5.852, 6.468, 21.919], [3.954, 5.513, 16.507], [0.608, 5.051, 22.402], [2.356, 3.935, 22.121], [7.606, 8.857, 23.942], [0.606, 3.613, 23.937], [7.639, 0.045, 20.184], [9.356, 7.713, 23.51], [9.368, 2.979, 18.296], [3.987, 7.869, 19.971], [7.532, 7.75, 20.034], [6.266, 2.69, 18.098], [0.692, 2.621, 19.96], [9.373, 6.801, 19.796], [4.106, 10.303, 22.418], [0.46, 0.071, 20.234], [9.358, 6.465, 21.923], [0.556, 4.138, 18.419], [7.607, 10.305, 22.42], [5.857, 3.939, 22.123], [7.607, 1.171, 23.895], [2.356, 2.466, 23.518], [0.606, 10.303, 22.419], [9.36, 3.935, 22.119], [7.609, 5.051, 22.4], [0.609, 1.17, 23.895], [4.104, 8.855, 23.938], [9.408, 1.612, 19.878], [4.107, 1.169, 23.894], [7.654, 2.629, 20.204], [4.068, 5.345, 20.246], [0.96, 4.82, 13.832], [9.274, 5.47, 18.354], [5.857, 9.193, 22.131], [7.61, 3.614, 23.933], [5.856, 1.221, 21.936], [5.855, 7.711, 23.509], [1.908, 5.811, 18.051], [7.444, 9.211, 18.594], [2.346, 3.108, 18.093], [4.106, 5.051, 22.401], [2.355, 9.19, 22.127], [7.579, 5.314, 20.317], [9.357, 1.216, 21.937], [7.962, 9.783, 16.581], [7.604, 6.416, 23.873], [2.387, 0.019, 18.363], [2.478, 1.614, 19.698], [0.88, 7.886, 19.772], [5.958, 5.18, 18.276], [4.105, 3.612, 23.934], [7.666, 4.066, 18.727], [4.154, 9.316, 18.609], [5.794, 6.572, 19.745], [0.044, 9.855, 16.439], [10.363, 2.488, 14.383], [4.237, 2.576, 19.606], [9.189, 3.612, 12.89], [9.209, 0.163, 16.624], [0.052, 5.061, 11.756], [0.339, 4.507, 16.197], [4.082, 1.358, 12.842], [9.088, 1.445, 15.885], [5.752, 1.484, 14.453], [9.411, 0.393, 18.208], [5.807, 8.04, 18.235], [5.768, 0.038, 18.294], [6.574, 3.489, 13.82], [4.682, 4.676, 14.404], [0.415, 8.652, 14.539], [1.738, 6.581, 15.513], [0.52, 5.564, 15.087], [4.136, 9.511, 12.307]]}, "structure_after_r2SCAN": {"cell_angstrom": [10.5, 10.5, 29.0], "elements": "O Si O Si O O Si Si O Si O Si O O O O Si O O O O Si Si O O O Si O O O O O Si O O O O Si O O O O Si O O Si Si Si O O O Si O O Si O O O O O O Si Si O O O O O Si Si Si Si O Hf O O Hf O O O Hf Hf O O O Hf O Hf O Hf O O Hf O O O O Hf O O O O O Hf Hf O O Hf Hf O O Hf Hf O Hf O O Hf O O O O O O O O Hf O Hf O Hf O O O O O O Hf O O O Hf Hf Hf O Ca O O P Ca O O O Ca O O O O Ca Ca O P Ca", "tags": "0011100001111100010101111001100101010111011010111111001101100000000000111122222221121211112122221211111121212222222221211112222111221212111121111111111111111111111", "positions_angstrom": [[10.264, 2.8, 5.335], [2.263, 7.018, 6.88], [4.482, 2.993, 15.733], [8.213, 1.705, 10.67], [3.313, 3.865, 12.559], [3.798, 2.827, 8.125], [10.419, 5.594, 7.375], [8.931, 3.667, 5.844], [3.517, 6.931, 5.877], [2.624, 6.61, 16.556], [5.158, 1.698, 9.904], [4.045, 2.815, 9.694], [7.511, 5.411, 12.25], [6.044, 9.944, 10.735], [2.628, 7.058, 8.46], [5.298, 7.05, 7.701], [6.586, 6.3, 8.293], [10.261, 0.169, 13.514], [7.691, 7.498, 8.358], [8.974, 6.563, 10.455], [1.378, 5.684, 6.697], [1.015, 0.209, 12.542], [7.135, 9.717, 11.951], [9.454, 2.541, 9.959], [0.689, 0.107, 10.93], [4.754, 1.205, 6.183], [3.985, 2.627, 6.52], [8.3, 0.367, 11.626], [2.809, 2.287, 10.604], [5.816, 10.239, 8.154], [1.142, 0.468, 5.966], [7.402, 8.08, 11.746], [9.658, 3.0, 8.405], [4.664, 6.024, 12.424], [2.437, 2.69, 5.972], [7.558, 1.123, 9.315], [10.167, 6.987, 8.152], [7.431, 6.559, 11.15], [4.413, 4.291, 10.24], [6.366, 9.987, 13.309], [7.506, 3.908, 5.058], [3.747, 8.241, 10.591], [6.098, 0.484, 9.51], [3.308, 9.922, 7.276], [1.59, 1.776, 12.78], [5.055, 7.336, 6.113], [0.498, 9.473, 9.814], [9.078, 7.582, 9.154], [6.487, 6.031, 9.909], [2.034, 9.552, 13.005], [9.419, 9.087, 9.588], [3.765, 5.111, 11.514], [1.452, 8.335, 6.372], [1.031, 9.946, 8.372], [2.584, 7.36, 10.06], [7.283, 2.827, 11.371], [5.306, 8.948, 5.89], [1.109, 8.052, 10.328], [2.414, 5.874, 10.87], [5.923, 6.235, 5.248], [10.247, 4.506, 8.558], [1.723, 9.815, 6.95], [6.281, 4.722, 5.819], [6.855, 5.044, 7.308], [4.933, 3.802, 5.891], [8.547, 2.899, 7.227], [9.44, 5.187, 6.154], [0.447, 2.175, 7.82], [0.943, 2.064, 6.251], [4.836, 10.209, 6.848], [7.677, 3.815, 12.634], [3.059, 2.271, 12.235], [0.506, 5.431, 19.94], [0.419, 9.58, 18.307], [0.465, 6.553, 23.585], [0.46, 8.995, 23.646], [9.214, 2.607, 23.224], [2.21, 6.602, 21.626], [3.96, 6.552, 23.583], [2.211, 1.355, 21.642], [2.21, 7.848, 23.215], [4.293, 3.802, 17.44], [9.866, 6.531, 14.356], [9.211, 9.327, 21.833], [2.845, 8.136, 17.061], [5.713, 2.607, 23.224], [3.979, 0.223, 19.982], [5.794, 1.576, 19.466], [9.193, 8.445, 18.165], [2.29, 6.679, 19.624], [5.708, 6.606, 21.626], [3.831, 5.613, 16.25], [0.464, 5.189, 22.108], [2.211, 4.073, 21.827], [7.462, 8.995, 23.648], [0.462, 3.751, 23.643], [7.488, 0.173, 19.894], [9.211, 7.851, 23.217], [9.234, 3.082, 17.999], [3.844, 7.998, 19.682], [7.386, 7.88, 19.748], [6.133, 2.801, 17.829], [0.544, 2.748, 19.683], [9.232, 6.908, 19.502], [3.962, 10.441, 22.124], [0.309, 0.206, 19.942], [9.214, 6.603, 21.629], [0.418, 4.244, 18.149], [7.463, 10.443, 22.127], [5.713, 4.077, 21.829], [7.463, 1.309, 23.601], [2.212, 2.604, 23.224], [0.462, 10.441, 22.125], [9.215, 4.073, 21.825], [7.465, 5.189, 22.106], [0.465, 1.308, 23.601], [3.96, 8.993, 23.645], [9.257, 1.737, 19.585], [3.963, 1.307, 23.6], [7.514, 2.762, 19.919], [3.924, 5.468, 19.942], [1.05, 4.817, 13.603], [9.148, 5.584, 18.058], [5.713, 9.331, 21.837], [7.465, 3.752, 23.639], [5.712, 1.359, 21.642], [5.711, 7.849, 23.215], [1.781, 5.908, 17.776], [7.303, 9.326, 18.314], [2.201, 3.195, 17.825], [3.961, 5.189, 22.108], [2.211, 9.328, 21.834], [7.453, 5.448, 20.016], [9.212, 1.354, 21.643], [7.816, 9.843, 16.272], [7.46, 6.554, 23.579], [2.232, 0.126, 18.076], [2.326, 1.725, 19.412], [0.746, 8.01, 19.474], [5.828, 5.3, 17.992], [3.961, 3.75, 23.64], [7.531, 4.184, 18.434], [4.01, 9.436, 18.318], [5.657, 6.7, 19.448], [-0.105, 9.937, 16.193], [10.446, 2.516, 14.29], [4.092, 2.692, 19.338], [9.265, 3.593, 12.782], [9.05, 0.234, 16.336], [0.067, 5.011, 11.564], [0.233, 4.574, 15.917], [4.188, 1.33, 12.82], [8.915, 1.508, 15.588], [5.842, 1.492, 14.456], [9.216, 0.487, 17.918], [5.664, 8.157, 17.949], [5.622, 0.157, 17.99], [6.698, 3.491, 13.851], [4.839, 4.772, 14.291], [0.362, 8.656, 14.369], [1.594, 6.672, 15.268], [0.47, 5.588, 14.774], [4.196, 9.465, 12.314]]}, "run_times": ["melt and quench of 2 cells with the learned potential PET-MAD, 64 runs (163 atoms): 2,156 to 5,299 s each on 4 vCPUs (AMD EPYC, Intel Xeon).", "r²SCAN relaxation, 128 runs (163 atoms): 114 to 1,486 s each on 16 vCPUs (AMD EPYC, Intel Xeon).", "HSE06 single point, 4 runs (163 atoms): 415 to 686 s each on 16 vCPUs (AMD EPYC, Intel Xeon)."]}